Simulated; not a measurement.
{"series": "WSe₂ in alternating (ABA) stacking", "what_changes": "the number of layers", "about": "These values are gathered from the members' own records, and the series may have further members that aren't given here. A pair of members is compared in the methods that have both. The methods disagree on it if two put it in opposite orders, each by more than any stated margin, and it's otherwise too close to tell if one is within that margin. Signs are counted likewise. A percentage is null where the mean size is within the margin. Agreement between methods doesn't show that they're right.", "quantities": [{"quantity": "the potential's step, in mV", "methods_and_checks": ["Plane-wave PAW DFT in VASP, for free-standing layers with static nuclei, each in its method's own structure. Any values in HSE06 or the RPA are instead single points on the r²SCAN+rVV10 structures. Each layer's type of structure is assumed, and it may never have been made in that form. A stacking's letters are its planes' sites from the bottom, with capitals for the anions and a space between layers. A step is the electrostatic potential in the vacuum above less that below. r²SCAN+rVV10's steps are 10% off measured ones in bilayers and 20% in thicker stacks, for BN and dichalcogenides. It puts MoS₂'s above those of WS₂, MoSe₂ and WSe₂, where the one study of all four puts it lowest. Binding energies and gaps weren't checked against measurements. "], "members": [{"member": "3 layers, as AbA BcB AbA", "r²SCAN+rVV10": 0.0, "LDA": 0.0, "HSE06-D3(BJ)": 0.0}, {"member": "3 layers, as AbA CaC AbA", "r²SCAN+rVV10": 0.0, "LDA": 0.0, "HSE06-D3(BJ)": 0.0}, {"member": "4 layers, as AbA BcB AbA BcB", "r²SCAN+rVV10": -47.1, "LDA": -67.3, "HSE06-D3(BJ)": -44.2}, {"member": "5 layers, as AbA BcB AbA BcB AbA", "r²SCAN+rVV10": 0.0, "LDA": 0.0, "HSE06-D3(BJ)": 0.0}, {"member": "5 layers, as AbA CaC AbA CaC AbA", "r²SCAN+rVV10": 0.0, "LDA": 0.0, "HSE06-D3(BJ)": 0.0}, {"member": "6 layers, as AbA BcB AbA BcB AbA BcB", "r²SCAN+rVV10": -47.4, "LDA": -67.8, "HSE06-D3(BJ)": -44.6}], "agreement": {"margin": 2.0, "all methods": {"on_each_member's_sign": {"agree": 2, "disagree": 0}, "on_each_pair's_order": {"agree": 8, "disagree": 0, "too_close_to_tell": 7}}, "LDA against r²SCAN+rVV10": {"on_each_member's_sign": {"agree": 2, "disagree": 0}, "on_each_pair's_order": {"agree": 8, "disagree": 0, "too_close_to_tell": 7}, "mean_difference": -6.77, "mean_absolute_difference_as_percent_of_the_mean_size": 43.0, "mean_absolute_difference_in_changes_between_members_as_percent_of_their_mean_size": 43.0}, "HSE06-D3(BJ) against r²SCAN+rVV10": {"on_each_member's_sign": {"agree": 2, "disagree": 0}, "on_each_pair's_order": {"agree": 8, "disagree": 0, "too_close_to_tell": 7}, "mean_difference": 0.95, "mean_absolute_difference_in_changes_between_members_as_percent_of_their_mean_size": 6.1}}}, {"quantity": "the binding energy per interface, in meV/Å²"}, {"quantity": "the gap, in eV", "methods_and_checks": ["Plane-wave PAW DFT in VASP, for free-standing layers with static nuclei, each in its method's own structure. Any values in HSE06 or the RPA are instead single points on the r²SCAN+rVV10 structures. Each layer's type of structure is assumed, and it may never have been made in that form. A stacking's letters are its planes' sites from the bottom, with capitals for the anions and a space between layers. A step is the electrostatic potential in the vacuum above less that below. r²SCAN+rVV10's steps are 10% off measured ones in bilayers and 20% in thicker stacks, for BN and dichalcogenides. It puts MoS₂'s above those of WS₂, MoSe₂ and WSe₂, where the one study of all four puts it lowest. Binding energies and gaps weren't checked against measurements. "], "members": [{"member": "3 layers, as AbA BcB AbA", "r²SCAN+rVV10": 1.374, "LDA": 1.102, "HSE06": 1.774}, {"member": "3 layers, as AbA CaC AbA", "r²SCAN+rVV10": 1.374, "LDA": 1.107, "HSE06": 1.774}, {"member": "4 layers, as AbA BcB AbA BcB", "r²SCAN+rVV10": 1.297, "LDA": 1.024, "HSE06": 1.693}, {"member": "5 layers, as AbA BcB AbA BcB AbA", "r²SCAN+rVV10": 1.252, "LDA": 0.983, "HSE06": 1.644}, {"member": "5 layers, as AbA CaC AbA CaC AbA", "r²SCAN+rVV10": 1.252, "LDA": 0.983, "HSE06": 1.644}, {"member": "6 layers, as AbA BcB AbA BcB AbA BcB", "r²SCAN+rVV10": 1.225, "LDA": 0.958, "HSE06": 1.615}], "agreement": {"margin": 0.01, "all methods": {"on_each_member's_sign": {"disagree": 0}, "on_each_pair's_order": {"agree": 13, "disagree": 0, "too_close_to_tell": 2}}, "LDA against r²SCAN+rVV10": {"on_each_member's_sign": {"disagree": 0}, "on_each_pair's_order": {"agree": 13, "disagree": 0, "too_close_to_tell": 2}, "mean_difference": -0.27, "mean_absolute_difference_as_percent_of_the_mean_size": 20.8, "mean_absolute_difference_in_changes_between_members_as_percent_of_their_mean_size": 3.9}, "HSE06 against r²SCAN+rVV10": {"on_each_member's_sign": {"disagree": 0}, "on_each_pair's_order": {"agree": 13, "disagree": 0, "too_close_to_tell": 2}, "mean_difference": 0.395, "mean_absolute_difference_as_percent_of_the_mean_size": 30.5, "mean_absolute_difference_in_changes_between_members_as_percent_of_their_mean_size": 6.7}}}]}